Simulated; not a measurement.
{"formula": "La3PoI7", "space_group": "P3m1", "property": "orbital make-up of the electronic states", "method": {"name": "r²SCAN+rVV10, with Löwdin's projections of the states", "program": "our DFT code", "known_error": "In our tests on 61 crystals, our DFT code and VASP agreed within 0.05 eV on a centre and 1 point on a share nine times in ten, but another choice of orbitals often changes a share by 10 to 60% of itself, and typically moves a centre by 0.1 eV, or by 0.3 for an early metal's d and 0.7 for a metal's p."}, "notes": ["Our DFT code projects the states on free atoms' orbitals, made orthogonal by Löwdin's method, and our own script averages over energy, so counts and shares are approximate.", "A shell's centre is the mean energy of the middle 80% of its filled states, over all its element's atoms, and its marks are the means around their 10% and 90% points. Its count includes its share of the bonds, so a formally empty shell has one too.", "Energies are from the valence-band top, and states are counted down to −12 eV, or −17 for La 5d, Po 6p and I 5p. A shell may have gaps between its marks, so its centre is a mean and needn't be a level. Weight in a distant band can pull a mark far out, and the centre too.", "The shares of the highest filled and the lowest empty state are means over any states that are degenerate with them. Those within 0.3 eV can differ, since a flatter band nearby can outweigh that state.", "The rest of the states lies in shells that aren't named, such as most elements' outer s, or in no orbital, as between the atoms. Most metals' empty p shells aren't projected on, so their neighbours' counts and shares take in part of that weight.", "The d shell of La is wide enough to take in part of the neighbours' states, so its weight in the filled states can be too high.", "The f shell of La is empty in the free atom, so its count is mixed in from other states, and its weight in the filled states depends much on the projection.", "r²SCAN puts the empty f levels of La too low, so their share of the lowest empty states can be too high.", "These states are calculated without spin–orbit coupling, which would split I 5p and Po 6p.", "The remaining notes are on the crystal's structure and ground state.", "Nearly all the compounds of Po from which the hull is built are copies of like elements' compounds, so a missing competing phase is likelier than usual.", "Without spin–orbit coupling, the gap in r²SCAN+rVV10 of a compound of Pb, Bi or Po can be far wider than the real one, as it is in PbTe and Bi₂Te₃.", "With spin–orbit coupling a gap in r²SCAN+rVV10 is usually too narrow, so it needn't be nearer the real one than the gap without."], "structure": {"cell": {"a": 9.187, "c": 6.974}, "sites": [["La", "3d", 0.1626, 0.8374, 0], ["Po", "1a", 0, 0, 0.2672], ["I", "1b", "1/3", "2/3", 0.7285], ["I", "3d", 0.4976, 0.5024, 0.2483], ["I", "3d", 0.8333, 0.1667, 0.7409]], "relaxed_in": "r²SCAN+rVV10", "starting_structure": "a guess, made by putting other elements into another crystal's structure, with its cell estimated from like compounds, by learned potentials and a fit to DFT's volumes"}, "values": {"filled_shells": {"La 5d": {"electrons_per_atom": 1.8, "centre_eV": null, "lower_mark_eV": null, "upper_mark_eV": -0.2}, "La 4f": {"electrons_per_atom": 0.2, "centre_eV": -0.93, "lower_mark_eV": -2.8, "upper_mark_eV": -0.1}, "Po 6p": {"electrons_per_atom": 4.5, "centre_eV": -0.34, "lower_mark_eV": -1.7, "upper_mark_eV": -0.1}, "I 5p": {"electrons_per_atom": 5.3, "centre_eV": -1.67, "lower_mark_eV": -2.6, "upper_mark_eV": -0.7}}, "shares_within_0.3_eV_of_the_valence_band_top_percent": {"Po 6p": 56, "I 5p": 23, "La 5d": 14, "La 4f": 3, "the rest": 4}, "shares_within_0.3_eV_of_the_conduction_band_bottom_percent": {"La 5d": 65, "La 4f": 23, "I 5p": 5, "Po 6p": 2, "the rest": 5}, "shares_of_the_highest_filled_state_percent": {"Po 6p": 46, "I 5p": 34, "La 5d": 10, "La 4f": 6, "the rest": 3}, "shares_of_the_lowest_empty_state_percent": {"La 5d": 86, "I 5p": 6, "La 4f": 2, "Po 6p": 1, "the rest": 6}}, "ground_state": {"method": "r²SCAN+rVV10", "program": "our DFT code", "energy_above_hull_meV_per_atom": 91, "magnetic_order": "none"}, "notes_on_the_results": {"notes": ["Part of La 5d lies far down, among the s bands, which pull its lower mark down to −9.4 eV, and can pull its centre too, which comes out at −2.27 eV, so neither is given as a value."]}, "run_times": {"this_property": ["Our DFT code, r²SCAN+rVV10 single point with density of states (11 atoms, 4×4×4 k-mesh, 392-point k-mesh for the density of states): 97 s on 16 vCPUs (Intel Xeon)."]}}